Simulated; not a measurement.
{"conductor": "W (bcc)", "boundary": "Σ9 (114)[1-10] symmetric tilt boundary", "disorientation_deg": 38.9, "guest": "P", "series": ["The resistance that guests add to the Σ9 (114)[1-10] symmetric tilt boundary of W (bcc)", "The resistance that P adds to conductors' grain boundaries"], "method": "Landauer transmission at zero bias between two semi-infinite perfect crystals, from plane-wave PAW DFT in our DFT code, in r²SCAN, PBEsol, LAK (the meta-GGA of Lebeda, Aschebrock and Kümmel) and PBEsol+SOC (with spin–orbit coupling), all on one structure. The junction's potential comes from a slab of 66 atoms, with about 15 Å or more of each crystal, k-points that span 38 Å or more, a Gaussian smearing of 0.1 eV and no search for lower electronic states. Each crystal's potential comes from a bulk run of its own. The plane waves fade out smoothly around 330 eV in r²SCAN, 330 eV in PBEsol, 570 eV in LAK and 330 eV in PBEsol+SOC. The conductance per area, G, is averaged over the electrons' energies at 300 K, with the atoms at rest, and is summed over 1,356 inequivalent k-points in r²SCAN, which the program refined. With G₁ and G₂ the perfect crystals' ballistic conductances, the specific resistance is 1/G − (1/G₁ + 1/G₂)/2, a formula that takes the arriving electrons' directions to be randomised. 1 fΩ m² is 10⁻¹⁵ Ω m². Those sizes and methods are of the cell with 4.69 guests per nm². The clean boundary has the same cutoffs, in its own repeat.", "structure_found_by": "The clean boundary is flat, ordered and at 0 K. 4,197 trials on interatomic potentials, ranked by the learned potential PET-MAD, proposed its forms. r²SCAN relaxed the best in a periodic bicrystal, whose boundaries are about 13 Å apart, and this is the lowest that ended soundly, or the simplest that ties with it. It was then set between two perfect crystals at r²SCAN's lattice, which were held at the offset of that bicrystal's grains, and r²SCAN relaxed the 19 Å between them again, in a slab with about 7 Å or more of each. At 1.17 guests per nm², a learned potential proposed the guest's sites, r²SCAN relaxed 7 of them, and the lowest sound one was taken. Each denser cell starts from that site in a smaller repeat, with no new search, so it needn't be the lowest form at its coverage, and whether it would form wasn't calculated. Every cell was relaxed as a bicrystal with guests at one of its two boundaries, whose grains could part and slide, and then between perfect crystals as the clean one was. The guests are an ordered array, and not a random one. The dilute guest had no moment over 0.1 μB, so no cell has spin.", "tests": "On 15 ordered grain boundaries in 11 conductors, 25 Å of each crystal in the slab changed the resistance by at most 0.5%. Relaxing a region about 10 Å thicker around each of those boundaries changed its resistance by at most 2%. As a second code, SIESTA with TBtrans repeated 200 of our smaller ordered boundaries in PBEsol, on the same structures and by the same formula. Of those, 95 had a guest, and 183 were drawn at random. It gave no result on 2 more. Our DFT code's whole resistance differed from SIESTA's by a median 1.3%, and by at most 20%. In seven null tests, in which the guest was the host's own atom in a shaken supercell, the resistance came within 1.5% of the clean boundary's, and our margin for a real change is twice that. Without the refined run, what the guests add in the main method moved by a median 0.2% of the clean boundary's resistance, and by at most 3%, in 51 cells of 19 cases. A null test at copper's coherent twin was then 3.6% off, so without that run the margin is 7% at a boundary that reflects under a tenth.", "lab_check": "We found no usable measurement of what a known amount of an impurity adds to a boundary's resistance. On elemental metals' clean boundaries this method missed its lab check, as in earlier studies, since real polycrystals resisted up to several times as much.", "the_dilute_site": {"about": "In r²SCAN, PBEsol and RPBE, on r²SCAN's structures, scaled to each method's lattice, at a fixed length and at 0 K. A negative energy favours the boundary over the guest's lowest site in the bulk. In 20 tests, twice the area moved such an energy by about 0.04 eV on average (3 to 6% of the mean size), and by 0.2 eV at most. The lab check above isn't of these energies.", "sort": "an added atom", "distance_from_the_boundary's_plane_A": 0.06, "segregation_energy_eV": {"r²SCAN": -3.01, "PBEsol": -2.65, "RPBE": -2.75}}, "by_coverage": [{"guests_per_nm2": 1.17, "guests'_spacing_along_their_rows_and_between_those_A": [9.0, 9.5], "doubts": ["Some of these results are doubtful; see the notes after them."], "results": {"r²SCAN": {"specific_resistance_fOhm_m2": 1.42, "conductance_per_fOhm_m2": 0.3886, "perfect_crystal's_ballistic_conductance_per_fOhm_m2": 0.87, "percent_of_channels_reflected": 55.3, "program's_estimate_of_the_k_sum's_error_in_the_conductance_percent": 0.8}, "PBEsol": {"specific_resistance_fOhm_m2": 1.32, "conductance_per_fOhm_m2": 0.4225, "perfect_crystal's_ballistic_conductance_per_fOhm_m2": 0.953, "percent_of_channels_reflected": 55.7, "program's_estimate_of_the_k_sum's_error_in_the_conductance_percent": 0.7}, "LAK": {"specific_resistance_fOhm_m2": 1.64, "conductance_per_fOhm_m2": 0.3391, "perfect_crystal's_ballistic_conductance_per_fOhm_m2": 0.766, "percent_of_channels_reflected": 55.7, "program's_estimate_of_the_k_sum's_error_in_the_conductance_percent": 0.7}, "PBEsol+SOC": {"specific_resistance_fOhm_m2": 1.64, "conductance_per_fOhm_m2": 0.3478, "perfect_crystal's_ballistic_conductance_per_fOhm_m2": 0.807, "percent_of_channels_reflected": 56.9, "program's_estimate_of_the_k_sum's_error_in_the_conductance_percent": 0.8}}, "clean_boundary's_specific_resistance_fOhm_m2": {"r²SCAN": 1.32, "PBEsol": 1.22, "LAK": 1.54, "PBEsol+SOC": 1.6}, "added_resistance_fOhm_m2": {"r²SCAN": 0.1, "PBEsol": 0.09, "LAK": 0.1, "PBEsol+SOC": 0.04}, "added_as_percent_of_the_clean": {"r²SCAN": 8, "PBEsol": 8, "LAK": 6, "PBEsol+SOC": 2}, "agreement": "The change is within our margin of 3% in some of the methods.", "in_r²SCAN": {"guest's_neighbours_within_1.25_times_its_shortest_bonds_A": {"W": [2.4, 2.42, 2.43, 2.47, 2.48, 2.51, 2.64]}, "widening_over_the_clean_boundary_A": 0.11, "grains'_slide_from_the_start_A": 0.03, "largest_change_in_a_distance_under_3.5_A_from_the_start_A": 0.04, "guest's_Bader_charge_e": -1.14}, "notes_on_the_results": {"doubts": ["In r²SCAN and PBEsol and LAK and PBEsol+SOC this cell or the clean one lacks the second, refined self-consistent run, so their difference is less sure.", "In the transmission's longer slab r²SCAN leaves a force of 0.11 eV/Å on a relaxed atom."]}}, {"guests_per_nm2": 2.35, "guests'_spacing_along_their_rows_and_between_those_A": [5.3, 8.1], "doubts": ["Some of these results are doubtful; see the notes after them."], "results": {"r²SCAN": {"specific_resistance_fOhm_m2": 1.66, "conductance_per_fOhm_m2": 0.3558, "perfect_crystal's_ballistic_conductance_per_fOhm_m2": 0.87, "percent_of_channels_reflected": 59.1, "program's_estimate_of_the_k_sum's_error_in_the_conductance_percent": 0.7}, "PBEsol": {"specific_resistance_fOhm_m2": 1.49, "conductance_per_fOhm_m2": 0.3935, "perfect_crystal's_ballistic_conductance_per_fOhm_m2": 0.952, "percent_of_channels_reflected": 58.6, "program's_estimate_of_the_k_sum's_error_in_the_conductance_percent": 0.7}, "LAK": {"specific_resistance_fOhm_m2": 1.92, "conductance_per_fOhm_m2": 0.3104, "perfect_crystal's_ballistic_conductance_per_fOhm_m2": 0.766, "percent_of_channels_reflected": 59.5, "program's_estimate_of_the_k_sum's_error_in_the_conductance_percent": 0.7}, "PBEsol+SOC": {"specific_resistance_fOhm_m2": 1.79, "conductance_per_fOhm_m2": 0.3305, "perfect_crystal's_ballistic_conductance_per_fOhm_m2": 0.807, "percent_of_channels_reflected": 59.1, "program's_estimate_of_the_k_sum's_error_in_the_conductance_percent": 0.8}}, "clean_boundary's_specific_resistance_fOhm_m2": {"r²SCAN": 1.32, "PBEsol": 1.22, "LAK": 1.54, "PBEsol+SOC": 1.6}, "added_resistance_fOhm_m2": {"r²SCAN": 0.34, "PBEsol": 0.27, "LAK": 0.37, "PBEsol+SOC": 0.19}, "added_as_percent_of_the_clean": {"r²SCAN": 25, "PBEsol": 22, "LAK": 24, "PBEsol+SOC": 12}, "agreement": "All 4 methods with a value have it raise the resistance, by 12% to 25%.", "in_r²SCAN": {"guest's_neighbours_within_1.25_times_its_shortest_bonds_A": {"W": [2.38, 2.47, 2.47, 2.47, 2.48, 2.54, 2.76]}, "widening_over_the_clean_boundary_A": 0.22, "grains'_slide_from_the_start_A": 0.06, "largest_change_in_a_distance_under_3.5_A_from_the_start_A": 0.25, "guest's_Bader_charge_e": -1.11}, "notes_on_the_results": {"doubts": ["The methods differ by more than twofold on what the guest adds, so its size is unsettled.", "In r²SCAN and PBEsol and LAK and PBEsol+SOC this cell or the clean one lacks the second, refined self-consistent run, so their difference is less sure.", "In the transmission's longer slab r²SCAN leaves a force of 0.10 eV/Å on a relaxed atom."]}}, {"guests_per_nm2": 4.69, "guests'_spacing_along_their_rows_and_between_those_A": [4.5, 4.8], "doubts": ["Some of these results are doubtful; see the notes after them."], "results": {"r²SCAN": {"specific_resistance_fOhm_m2": 1.92, "conductance_per_fOhm_m2": 0.3259, "perfect_crystal's_ballistic_conductance_per_fOhm_m2": 0.869, "percent_of_channels_reflected": 62.5, "program's_estimate_of_the_k_sum's_error_in_the_conductance_percent": 0.8}, "PBEsol": {"specific_resistance_fOhm_m2": 1.75, "conductance_per_fOhm_m2": 0.3566, "perfect_crystal's_ballistic_conductance_per_fOhm_m2": 0.95, "percent_of_channels_reflected": 62.5, "program's_estimate_of_the_k_sum's_error_in_the_conductance_percent": 0.8}, "LAK": {"specific_resistance_fOhm_m2": 2.21, "conductance_per_fOhm_m2": 0.2841, "perfect_crystal's_ballistic_conductance_per_fOhm_m2": 0.765, "percent_of_channels_reflected": 62.9, "program's_estimate_of_the_k_sum's_error_in_the_conductance_percent": 0.7}, "PBEsol+SOC": {"specific_resistance_fOhm_m2": 2.0, "conductance_per_fOhm_m2": 0.3083, "perfect_crystal's_ballistic_conductance_per_fOhm_m2": 0.807, "percent_of_channels_reflected": 61.8, "program's_estimate_of_the_k_sum's_error_in_the_conductance_percent": 0.8}}, "clean_boundary's_specific_resistance_fOhm_m2": {"r²SCAN": 1.32, "PBEsol": 1.22, "LAK": 1.54, "PBEsol+SOC": 1.6}, "added_resistance_fOhm_m2": {"r²SCAN": 0.59, "PBEsol": 0.53, "LAK": 0.67, "PBEsol+SOC": 0.41}, "added_as_percent_of_the_clean": {"r²SCAN": 45, "PBEsol": 43, "LAK": 43, "PBEsol+SOC": 26}, "agreement": "All 4 methods with a value have it raise the resistance, by 26% to 45%.", "in_r²SCAN": {"guest's_neighbours_within_1.25_times_its_shortest_bonds_A": {"W": [2.35, 2.37, 2.43, 2.45, 2.58, 2.59, 2.68, 2.87]}, "widening_over_the_clean_boundary_A": 0.43, "grains'_slide_from_the_start_A": 0.55, "largest_change_in_a_distance_under_3.5_A_from_the_start_A": 0.97, "guest's_Bader_charge_e": -1.17}, "notes_on_the_results": {"doubts": ["From its start at the searched site the grains slid by 0.6 Å, and neighbours' distances changed by up to 1.0 Å. So the boundary has changed its form, and the added resistance includes that.", "In r²SCAN and PBEsol and LAK and PBEsol+SOC this cell or the clean one lacks the second, refined self-consistent run, so their difference is less sure.", "In the transmission's longer slab r²SCAN leaves a force of 0.11 eV/Å on a relaxed atom."]}}], "the_boundary": {"about": "In r²SCAN, for the clean boundary in the periodic bicrystal. A bond joins atoms within 3.83 Å. An atom is disturbed if its neighbours lie, as a root mean square, over a tenth of the shortest bond from their places in either grain.", "lattice_constants_A": [3.169, 3.169, 3.169], "energy_J_m2": 2.654, "excess_volume_A3_per_A2": 0.35, "repeat's_area_A2": 21.3, "the_boundary's_plane_is": "no mirror or glide plane", "disturbed_atoms_per_nm2": 28.2, "net_bonds_missing_per_nm2": 14.1, "shortest_distances_A": {"bicrystal": {"W–W": 2.59}, "bulk": {"W–W": 2.74}}}, "structure_at_4.69_guests_per_nm2": {"guest's_place_among_the_atoms_between_counted_from_0": 12, "repeat_in_the_plane_A": [[4.4816, 0.0, 0.0], [-2.2408, 4.7535, 0.0]], "lower_crystal": {"fills_the_heights_below_A": 3.218, "vectors_A": [[-4.4816, 0.0, 0.0], [-2.2408, -4.7535, 0.0], [2.2408, 2.1127, 0.7469]], "atoms_A": [["W", 1.114, 2.406, 6.58]]}, "atoms_between_A": [["W", 1.115, 3.46, 3.59], ["W", 1.116, 0.82, 4.336], ["W", -1.125, 2.932, 5.081], ["W", 3.356, 0.296, 5.827], ["W", 1.115, 2.41, 6.589], ["W", -1.126, 4.524, 7.317], ["W", 3.36, 1.892, 8.065], ["W", 1.111, 3.993, 8.809], ["W", 1.123, 1.326, 9.558], ["W", -1.152, 3.461, 10.323], ["W", 3.412, 0.842, 10.993], ["W", 1.009, 2.905, 11.761], ["P", 2.679, 0.109, 13.122], ["W", 3.116, 2.642, 13.316], ["W", 0.571, 0.582, 14.056], ["W", 0.729, 3.186, 14.858], ["W", 2.889, 1.089, 15.607], ["W", -1.561, 3.724, 16.321], ["W", 0.672, 1.598, 17.077], ["W", 0.671, 4.242, 17.821], ["W", 2.913, 2.125, 18.559], ["W", 0.671, 0.013, 19.315], ["W", 0.671, 2.651, 20.055], ["W", 2.911, 0.539, 20.807], ["W", 2.913, 3.178, 21.553], ["W", 0.672, 1.067, 22.305]], "upper_crystal": {"fills_the_heights_above_A": 22.672, "vectors_A": [[4.4816, 0.0, 0.0], [2.2408, 4.7535, 0.0], [-2.2408, -2.1127, 0.7469]], "atoms_A": [["W", 0.672, 2.651, 20.058]]}}, "run_times": ["r²SCAN relaxation between two leads, in our DFT code, 2 runs (43 to 44 atoms): 42 to 149 s each on 16 vCPUs (AMD EPYC, Intel Xeon 6975P-C).", "r²SCAN relaxation of a bicrystal and its third vector, in our DFT code, 2 runs (136 to 137 atoms): 104 to 218 s each on 32 vCPUs (Intel Xeon).", "r²SCAN relaxation between two leads, in our DFT code, 2 runs (87 to 173 atoms): 113 to 934 s each on 32 vCPUs (AMD EPYC, AMD EPYC 9755).", "r²SCAN transmission in our DFT code, 2 runs (131 to 261 atoms): 2,186 to 12,814 s each on 32 vCPUs (AMD EPYC, Intel Xeon).", "PBEsol transmission in our DFT code, 2 runs (131 to 261 atoms): 2,909 to 12,395 s each on 32 vCPUs (Intel Xeon).", "LAK transmission in our DFT code, in which at least one calculation stopped for want of memory (261 atoms): 1,105 s on 32 vCPUs (Intel Xeon).", "LAK transmission in our DFT code (261 atoms): 783 s on one H100.", "PBEsol+SOC transmission in our DFT code, 2 runs (131 to 261 atoms): 1,009 to 3,178 s each on one H100.", "r²SCAN transmission in our DFT code, 2 runs (65 to 66 atoms): 1,376 to 3,288 s each on 16 vCPUs (AMD EPYC 9755, Intel Xeon).", "PBEsol transmission in our DFT code, 2 runs (65 to 66 atoms): 1,650 to 2,376 s each on 16 vCPUs (Intel Xeon, Intel Xeon Platinum 8375C).", "LAK transmission in our DFT code, 2 runs (65 to 66 atoms): 1,967 to 2,263 s each on 16 vCPUs (AMD EPYC, Intel Xeon).", "PBEsol+SOC transmission in our DFT code, 2 runs (65 to 66 atoms): 4,596 to 4,858 s each on 32 vCPUs (Intel Xeon).", "r²SCAN relaxation of a bicrystal and its third vector, in our DFT code, 4 runs (34 to 69 atoms): 67 to 294 s each on 16 vCPUs (AMD EPYC 9755, Intel Xeon, Intel Xeon 6975P-C).", "LAK transmission in our DFT code (131 atoms): 2,760 s on 32 vCPUs (AMD EPYC)."]}